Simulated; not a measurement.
{"material": "amorphous SiO₂/largely crystalline HfO₂ with an oxide layer of 75% Al and 25% Ce", "family": "dipole layers between amorphous silica and largely crystalline hafnia", "design": {"dopant": "Al", "codopant": "Ce", "share": 25}, "added_cations_1e14_per_cm2": {"Al": 5.44, "Ce": 1.81}, "method": "Learned potentials made this structure. NEP89 quenched the two films, and PET-MAD relaxed them, and then, with every mass set to 25 u, melted the middle of the stack at 5000 K, held it at 3200 K for 4.5 ps, cooled it to 1400 K in 9 ps and then to 100 K, and relaxed it. r²SCAN at 500 eV (PAW, Γ point, dipole correction) then relaxed it for up to 12 steps, towards 0.12 eV/Å. Atoms tagged 0 stayed where the potentials put them, and those tagged 2 moved as one body. The undoped stacks' and crystalline oxides' values were calculated beforehand in the DFT code, with the same PAW files. A threshold shift is the vacuum step of a blank, which is the same stack with a layer of HfO₂, less this stack's.", "check_against_measurements": "This method missed its check: for six elements, differences between mean shifts were 0.32 V off, where 0.25 was allowed and predicting no change gives 0.44. That supports a large change's direction, and not its size. The other quantities are unchecked. Measured with Al alone, in other stacks: +40 mV for each 10¹⁴/cm² (Suarez-Segovia et al., IEEE Electron Device Letters), and +0.12 V for 0.56 nm of its oxide (Zheng et al., IEEE Transactions on Electron Devices, 2022). No measured shift was compared for Ce.", "limits": "There is no silicon channel, gate metal or fixed charge, and the layer was put at the interface by hand. The potentials have no explicit long-range electrostatics. PET-MAD's energies favour large dipoles more than r²SCAN's do, so it probably exaggerates differences between layers. The slab's free faces can set its gap. The melt's height is fixed by an assumed volume for each oxide, which the added thickness mostly repeats.", "note": "This is one small glass. Its step scatters from glass to glass by 0.6 to 1.2 V, depending on the layer, so only the mean of many is a prediction. A state's shares are as the DFT code divides it among the atoms, and another division would give other shares.", "zero_of_the_shifts": "The blank only adds HfO₂ to HfO₂, which should shift nothing, yet its vacuum step lies 0.26 ± 0.05 V from that of the stack with no layer, for an unknown cause. So the zero of these shifts is unsure by about that much, and those from the blank were mostly more negative than the measured ones. This layer's mean shift is negative from the blank and positive from the stack with no layer, so the calculation doesn't show which way it moves a threshold.", "threshold_shift_of_all_cells_V": {"mean": -0.021, "standard_error": 0.073, "cells": 122, "mean_from_the_stack_with_no_layer": 0.248}, "r2SCAN": {"vacuum_step_hafnia_less_silica_eV": -1.062, "slab_gap_eV": 1.168, "highest_filled_state_shares": {"Si": 0.0, "O": 0.94, "Hf": 0.05, "Al": 0.01, "Ce": 0.01}, "lowest_empty_state_shares": {"Si": 0.0, "O": 0.03, "Hf": 0.0, "Al": 0.0, "Ce": 0.96}, "threshold_shift_V": -0.804, "largest_force_left_eV_per_angstrom": 0.041, "dopants": {"Al": {"effective_coordination_number": 4.32, "oxygen_bond_angstrom": 1.803, "share_of_its_oxygens_on_Si": 0.26, "share_of_its_oxygens_on_Hf": 0.63}, "Ce": {"effective_coordination_number": 3.88, "oxygen_bond_angstrom": 2.157, "share_of_its_oxygens_on_Si": 0.5, "share_of_its_oxygens_on_Hf": 0.38}}, "Si_O_Si_bridges": 43, "oxygens_on_one_Si": 10, "O_O_bonds": 0}, "structure_from_the_learned_potentials": {"cell_angstrom": [10.5, 10.5, 29.0], "elements": "Si O O O O Si O Si O O O O O O O O Si O O O O Si Si O Si Si Si Si O O O O O O O O O Si O O O Si Si O O O Si O Si Si Si Si O O Si O O O O O O O Si Si O O Si Si O Si O O O O O O O Hf O O O O O O Hf Hf Hf Hf Hf Hf Hf O O Hf Hf Hf Hf Hf Hf Hf Hf Hf Hf O O O O O Hf O O O Hf O O Hf O O O O O O O O O O O O O Hf O O Hf O O O O O Hf O O O O O O O O Al O Al Al Al O O O Ce Al O Ce O O O O Al O", "tags": "000001100110010111111111100010001000000110111110011101001001010011111110221112121112121112222121111112212212211121221112221222122211222211122112111111111111111111111", "positions_angstrom": [[9.438, 1.567, 7.423], [3.667, 6.087, 7.582], [10.252, 8.343, 5.802], [7.912, 2.169, 7.575], [0.241, 3.894, 8.704], [1.509, 8.182, 11.572], [5.558, 5.75, 16.86], [0.986, 3.529, 7.33], [6.335, 0.138, 7.337], [7.298, 5.543, 11.979], [5.314, 9.504, 10.217], [3.45, 8.221, 9.105], [4.907, 9.695, 5.445], [1.508, 1.974, 10.818], [9.073, 8.654, 8.301], [1.775, 4.588, 13.331], [0.756, 5.422, 12.432], [6.579, 0.682, 11.709], [8.123, 2.938, 12.752], [3.787, 0.238, 15.329], [3.172, 8.184, 11.48], [7.347, 7.188, 11.953], [3.315, 4.044, 13.416], [0.757, 5.184, 10.827], [10.077, 4.887, 9.749], [6.342, 1.71, 7.692], [2.511, 9.424, 8.515], [1.383, 8.343, 6.006], [1.001, 9.5, 12.364], [2.467, 2.821, 7.453], [5.47, 8.047, 7.386], [5.261, 2.635, 6.876], [4.377, 5.179, 13.769], [9.355, 0.16, 6.642], [1.267, 4.969, 6.656], [10.402, 2.577, 6.567], [9.43, 6.233, 9.042], [3.481, 10.419, 5.857], [10.253, 1.352, 8.817], [1.674, 10.236, 9.63], [5.166, 6.831, 9.817], [2.72, 5.62, 6.336], [3.637, 1.781, 15.634], [8.917, 4.112, 10.562], [6.058, 1.6, 9.285], [5.8, 7.733, 12.039], [2.939, 1.819, 11.589], [7.583, 8.795, 6.057], [6.082, 9.27, 6.522], [5.536, 0.607, 10.471], [4.716, 8.106, 10.848], [9.453, 7.75, 9.616], [2.229, 6.995, 5.572], [9.823, 0.514, 11.152], [9.071, 9.065, 6.713], [2.196, 9.582, 5.287], [2.771, 0.792, 12.838], [1.453, 8.596, 7.612], [3.56, 4.339, 5.669], [8.264, 7.833, 10.751], [3.37, 10.364, 7.497], [0.428, 8.025, 10.311], [4.518, 7.212, 8.394], [3.714, 2.834, 6.356], [10.113, 9.01, 15.865], [2.23, 7.817, 16.623], [1.674, 10.371, 13.575], [8.438, 4.37, 12.102], [3.506, 3.273, 11.99], [0.54, 0.86, 10.129], [4.032, 1.146, 10.648], [3.457, 1.497, 5.426], [0.284, 9.877, 21.687], [3.789, 2.103, 21.895], [2.155, 9.112, 14.544], [6.972, 1.253, 18.594], [1.742, 0.558, 19.146], [7.288, 0.63, 23.275], [4.111, 1.429, 19.011], [7.283, 9.876, 21.688], [3.708, 3.866, 18.159], [5.424, 6.07, 20.007], [2.017, 3.56, 20.131], [5.535, 7.037, 23.706], [7.148, 5.164, 19.676], [3.787, 0.629, 23.274], [8.828, 2.316, 18.399], [7.464, 9.978, 19.474], [8.981, 7.335, 17.977], [2.036, 8.468, 22.171], [9.036, 3.221, 22.191], [9.034, 4.595, 23.66], [2.037, 1.78, 23.711], [9.453, 5.209, 15.436], [5.536, 8.467, 22.171], [0.261, 9.777, 19.633], [2.268, 2.404, 18.505], [5.552, 2.722, 18.208], [5.323, 7.514, 17.791], [3.668, 5.166, 19.67], [3.712, 10.051, 19.492], [7.285, 5.887, 23.285], [3.785, 5.888, 23.285], [5.589, 9.142, 19.796], [9.035, 7.036, 23.706], [5.534, 9.842, 23.638], [8.093, 9.413, 17.612], [2.034, 4.595, 23.66], [5.537, 3.219, 22.192], [8.246, 9.977, 14.597], [7.963, 7.578, 13.377], [10.394, 6.888, 14.729], [0.285, 5.886, 23.284], [1.656, 5.975, 19.337], [3.784, 4.627, 21.706], [0.287, 0.63, 23.274], [9.288, 0.683, 19.506], [7.36, 3.795, 18.072], [2.131, 1.905, 16.476], [0.285, 4.628, 21.704], [5.535, 4.595, 23.659], [7.286, 4.629, 21.705], [9.938, 5.59, 17.4], [0.286, 2.106, 21.895], [9.039, 9.84, 23.639], [2.034, 7.036, 23.704], [3.993, 9.346, 17.7], [3.786, 7.351, 21.889], [0.285, 7.35, 21.887], [9.036, 8.466, 22.171], [5.589, 3.562, 20.083], [9.06, 6.014, 19.712], [2.038, 3.219, 22.191], [9.037, 1.779, 23.713], [7.285, 7.35, 21.888], [7.288, 2.105, 21.896], [8.991, 3.43, 20.092], [9.559, 1.281, 16.656], [0.105, 4.749, 19.473], [5.539, 1.78, 23.713], [2.037, 9.842, 23.639], [2.144, 8.682, 19.988], [8.968, 8.694, 20.058], [3.781, 9.876, 21.686], [0.291, 3.078, 18.235], [3.319, 2.847, 14.487], [7.129, 7.059, 18.601], [8.895, 10.22, 16.232], [3.648, 6.908, 18.569], [0.465, 1.962, 15.669], [8.882, 8.125, 14.747], [3.559, 9.089, 15.932], [5.024, 8.044, 15.786], [0.314, 8.254, 18.334], [9.725, 5.05, 12.933], [6.024, 6.104, 14.889], [1.973, 7.497, 18.415], [7.614, 4.756, 14.872], [8.413, 0.832, 12.711], [0.57, 0.83, 14.291], [4.952, 2.279, 16.397], [8.153, 7.117, 16.043], [1.202, 6.958, 12.558], [1.012, 8.052, 15.423], [10.4, 3.537, 15.341]]}, "structure_after_r2SCAN": {"cell_angstrom": [10.5, 10.5, 29.0], "elements": "Si O O O O Si O Si O O O O O O O O Si O O O O Si Si O Si Si Si Si O O O O O O O O O Si O O O Si Si O O O Si O Si Si Si Si O O Si O O O O O O O Si Si O O Si Si O Si O O O O O O O Hf O O O O O O Hf Hf Hf Hf Hf Hf Hf O O Hf Hf Hf Hf Hf Hf Hf Hf Hf Hf O O O O O Hf O O O Hf O O Hf O O O O O O O O O O O O O Hf O O Hf O O O O O Hf O O O O O O O O Al O Al Al Al O O O Ce Al O Ce O O O O Al O", "tags": "000001100110010111111111100010001000000110111110011101001001010011111110221112121112121112222121111112212212211121221112221222122211222211122112111111111111111111111", "positions_angstrom": [[9.438, 1.567, 7.423], [3.667, 6.087, 7.582], [10.252, 8.343, 5.802], [7.912, 2.169, 7.575], [0.241, 3.894, 8.704], [1.49, 8.291, 11.599], [5.501, 5.955, 17.088], [0.986, 3.529, 7.33], [6.335, 0.138, 7.337], [7.342, 5.658, 12.069], [5.314, 9.549, 10.216], [3.45, 8.221, 9.105], [4.907, 9.695, 5.445], [1.52, 2.001, 10.838], [9.073, 8.654, 8.301], [1.807, 4.706, 13.302], [0.779, 5.529, 12.418], [6.591, 0.753, 11.705], [8.142, 3.062, 12.825], [3.701, 0.444, 15.514], [3.158, 8.275, 11.482], [7.353, 7.3, 11.998], [3.322, 4.129, 13.455], [0.783, 5.254, 10.817], [10.098, 4.906, 9.757], [6.342, 1.71, 7.692], [2.511, 9.424, 8.515], [1.383, 8.343, 6.006], [0.998, 9.624, 12.394], [2.467, 2.821, 7.453], [5.47, 8.047, 7.386], [5.261, 2.635, 6.876], [4.406, 5.228, 13.85], [9.355, 0.16, 6.642], [1.267, 4.969, 6.656], [10.402, 2.577, 6.567], [9.43, 6.233, 9.042], [3.481, 10.419, 5.857], [10.253, 1.352, 8.817], [1.683, 10.258, 9.631], [5.162, 6.863, 9.831], [2.72, 5.62, 6.336], [3.521, 1.991, 15.773], [8.945, 4.17, 10.623], [6.033, 1.62, 9.279], [5.787, 7.794, 12.048], [2.948, 1.881, 11.634], [7.583, 8.795, 6.057], [6.082, 9.27, 6.522], [5.528, 0.646, 10.479], [4.707, 8.152, 10.851], [9.444, 7.76, 9.622], [2.229, 6.995, 5.572], [9.819, 0.588, 11.165], [9.071, 9.065, 6.713], [2.196, 9.582, 5.287], [2.762, 0.897, 12.912], [1.453, 8.596, 7.612], [3.56, 4.339, 5.669], [8.24, 7.863, 10.733], [3.37, 10.364, 7.497], [0.396, 8.097, 10.341], [4.518, 7.212, 8.394], [3.714, 2.834, 6.356], [9.974, 9.25, 16.026], [2.066, 8.205, 16.819], [1.617, 10.525, 13.622], [8.473, 4.488, 12.155], [3.539, 3.324, 12.046], [0.553, 0.89, 10.136], [4.033, 1.18, 10.706], [3.457, 1.497, 5.426], [0.149, 10.336, 21.819], [3.653, 2.562, 22.027], [2.065, 9.313, 14.642], [6.84, 1.625, 18.714], [1.629, 0.922, 19.284], [7.152, 1.09, 23.408], [3.996, 1.799, 19.132], [7.148, 10.336, 21.821], [3.548, 4.206, 18.254], [5.289, 6.489, 19.988], [1.89, 3.922, 20.248], [5.4, 7.497, 23.839], [7.042, 5.554, 19.777], [3.651, 1.088, 23.407], [8.723, 2.671, 18.514], [7.326, 10.344, 19.587], [8.884, 7.692, 18.028], [1.9, 8.927, 22.304], [8.901, 3.68, 22.323], [8.899, 5.054, 23.793], [1.902, 2.24, 23.843], [9.448, 5.472, 15.538], [5.401, 8.927, 22.303], [0.128, 10.162, 19.772], [2.129, 2.754, 18.612], [5.426, 3.107, 18.319], [5.19, 7.754, 17.987], [3.522, 5.498, 19.78], [3.602, 10.43, 19.63], [7.15, 6.346, 23.418], [3.65, 6.347, 23.418], [5.464, 9.522, 20.01], [8.9, 7.496, 23.839], [5.399, 10.301, 23.77], [7.972, 9.771, 17.72], [1.898, 5.054, 23.792], [5.402, 3.679, 22.324], [8.19, 10.216, 14.661], [7.981, 7.84, 13.366], [10.324, 7.177, 14.799], [0.15, 6.346, 23.417], [1.505, 6.368, 19.584], [3.648, 5.087, 21.838], [0.151, 1.09, 23.407], [9.162, 1.06, 19.614], [7.266, 4.145, 18.205], [2.012, 2.14, 16.594], [0.149, 5.088, 21.837], [5.4, 5.055, 23.792], [7.151, 5.089, 21.837], [9.896, 5.946, 17.483], [0.151, 2.565, 22.028], [8.903, 10.299, 23.772], [1.899, 7.496, 23.837], [3.944, 9.616, 17.882], [3.651, 7.81, 22.022], [0.149, 7.81, 22.02], [8.901, 8.926, 22.304], [5.429, 3.993, 20.186], [8.954, 6.394, 19.777], [1.902, 3.679, 22.324], [8.901, 2.239, 23.845], [7.15, 7.81, 22.021], [7.152, 2.564, 22.029], [8.862, 3.819, 20.21], [9.47, 1.578, 16.719], [-0.016, 5.115, 19.596], [5.403, 2.239, 23.846], [1.902, 10.302, 23.772], [2.029, 9.063, 20.115], [8.836, 9.11, 20.209], [3.646, 10.335, 21.819], [0.166, 3.435, 18.354], [3.201, 2.964, 14.551], [7.056, 7.459, 18.717], [8.786, 10.513, 16.327], [3.451, 7.164, 18.63], [0.388, 2.194, 15.711], [8.784, 8.371, 14.815], [3.456, 9.313, 16.122], [4.859, 8.198, 15.954], [0.173, 8.616, 18.506], [9.758, 5.183, 12.954], [5.929, 6.26, 15.093], [1.824, 7.861, 18.612], [7.609, 4.997, 15.028], [8.407, 0.948, 12.731], [0.518, 1.023, 14.328], [4.81, 2.567, 16.53], [8.035, 7.403, 16.11], [1.182, 7.067, 12.582], [0.897, 8.338, 15.565], [10.408, 3.808, 15.416]]}, "run_times": ["melt and quench of 2 cells with the learned potential PET-MAD, 64 runs (165 atoms): 2,062 to 5,563 s each on 4 vCPUs (AMD EPYC, Intel Xeon).", "r²SCAN relaxation, 128 runs (165 atoms): 349 to 7,947 s each on 16 vCPUs (AMD EPYC, Intel Xeon).", "HSE06 single point, 4 runs (165 atoms): 695 to 924 s each on 16 vCPUs (AMD EPYC)."]}